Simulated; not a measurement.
{"formula": "BaLa2Se4", "space_group": "I-42d", "property": "phonon spectrum", "method": {"name": "harmonic phonons by finite displacements in r²SCAN+rVV10", "program": "The DFT code for the forces and phonopy 4.13 for the interpolation, with our own scripts for the force constants and sums", "known_error": "In our tests of r²SCAN on insulators without moments, the highest optical frequency at Γ, without any longitudinal shift, was typically 1.3% from the measured one (91 crystals) and the entropy at 298 K 1.2% (62), with nine in ten within about 6 and 4%, but one soft polar mode was 30% too low."}, "notes": ["The force constants are from frozen waves at 4 distinct wavevectors, on a superlattice that is at least 16 Å across.", "The LO–TO splitting is from Born charges and ε∞ found by perturbation theory with r²SCAN.", "The optical frequencies at Γ are without the shift of the longitudinal modes.", "The sums over the modes are given whether or not the crystal survives to each temperature, and leave out anharmonicity and thermal expansion.", "An instability between the calculated wavevectors could be missed, as could a weak one to a uniform strain.", "The Debye temperature is that of a Debye spectrum with the same mean frequency, and can lie far from the usual one, which rests on the sound waves.", "The dispersion's lines are in the reciprocal axes of the conventional cell, and run from Γ up to the wave that doubles the primitive cell. A point with * is interpolated, which is least sure for the lowest branches, and can make a real mode imaginary. At ζ = 0 the longitudinal modes have their shift for that direction.", "Wavevectors q are in the reciprocal axes of the conventional cell.", "The remaining notes are on the crystal's structure and ground state.", "The gap in r²SCAN+rVV10 is typically 20 to 30% too narrow, by our tests."], "structure": {"cell": {"a": 9.277, "c": 9.211}, "sites": [["Ba", "4a", 0, 0, 0], ["La", "8d", 0.373, 0.25, 0.125], ["Se", "16e", 0.0775, 0.1694, 0.3107]], "relaxed_in": "r²SCAN+rVV10", "starting_structure": "a calculated one from the Materials Project"}, "values": {"has_imaginary_modes": false, "highest_frequency_cm-1": 210, "optical_frequencies_at_gamma_cm-1": [71, 71, 72, 77, 81, 81, 82, 83, 92, 98, 98, 99, 99, 102, 108, 112, 112, 112, 116, 123, 127, 127, 136, 137, 138, 138, 138, 142, 142, 149, 152, 153, 153, 153, 163, 165, 166, 166, 174], "highest_longitudinal_frequency_at_gamma_cm-1": 210, "frequencies_at_zone_boundary_cm-1": {"q = (1/2, 0, 1/2)": [47, 49, 60, 60, 70, 73, 78, 78, 82, 84, 87, 87, 94, 98, 98, 101, 102, 108, 112, 115, 116, 118, 119, 120, 124, 128, 129, 132, 135, 143, 148, 150, 154, 155, 156, 158, 160, 164, 167, 169, 185, 188], "q = (1/2, 1/2, 0)": [50, 50, 58, 58, 74, 74, 80, 80, 82, 82, 89, 89, 91, 91, 100, 100, 108, 108, 110, 110, 118, 118, 121, 121, 124, 124, 137, 137, 144, 144, 147, 147, 152, 152, 157, 157, 164, 164, 167, 167, 181, 181], "q = (0, 0, 1)": [54, 54, 64, 64, 64, 64, 66, 66, 72, 72, 83, 83, 108, 108, 110, 110, 111, 111, 114, 114, 116, 116, 128, 128, 131, 131, 133, 133, 138, 138, 144, 144, 146, 146, 151, 151, 162, 162, 171, 171, 175, 175]}, "dispersion_cm-1": {"(ζ, 0, 0)": {"ζ = 0": [0, 0, 0, 71, 72, 72, 77, 81, 81, 82, 83, 92, 98, 99, 99, 102, 102, 108, 112, 112, 115, 119, 123, 127, 136, 137, 138, 138, 138, 140, 142, 149, 149, 152, 153, 153, 163, 165, 165, 166, 174, 193], "ζ = 1/2*": [34, 37, 64, 68, 68, 72, 72, 79, 79, 81, 81, 91, 91, 97, 99, 104, 104, 110, 114, 116, 116, 119, 121, 129, 130, 132, 135, 136, 138, 142, 143, 145, 149, 151, 152, 158, 164, 164, 167, 169, 171, 187], "ζ = 1": [54, 54, 64, 64, 64, 64, 66, 66, 72, 72, 83, 83, 108, 108, 110, 110, 111, 111, 114, 114, 116, 116, 128, 128, 131, 131, 133, 133, 138, 138, 144, 144, 146, 146, 151, 151, 162, 162, 171, 171, 175, 175]}, "(ζ, ζ, 0)": {"ζ = 0": [0, 0, 0, 71, 72, 72, 77, 81, 81, 82, 83, 92, 98, 99, 99, 102, 102, 108, 112, 112, 115, 119, 123, 127, 136, 137, 138, 138, 138, 140, 142, 149, 149, 152, 153, 153, 163, 165, 165, 166, 174, 193], "ζ = 1/4*": [26, 30, 49, 68, 70, 72, 75, 77, 83, 84, 84, 92, 95, 97, 98, 100, 102, 105, 114, 116, 116, 119, 124, 126, 128, 132, 136, 139, 142, 143, 144, 144, 147, 153, 157, 157, 164, 165, 166, 167, 174, 189], "ζ = 1/2": [50, 50, 58, 58, 74, 74, 80, 80, 82, 82, 89, 89, 91, 91, 100, 100, 108, 108, 110, 110, 118, 118, 121, 121, 124, 124, 137, 137, 144, 144, 147, 147, 152, 152, 157, 157, 164, 164, 167, 167, 181, 181]}, "(0, 0, ζ)": {"ζ = 0": [0, 0, 0, 71, 71, 72, 79, 81, 81, 82, 83, 96, 98, 98, 99, 99, 102, 108, 112, 112, 112, 115, 127, 127, 129, 136, 138, 138, 138, 139, 142, 142, 149, 153, 153, 153, 163, 165, 166, 166, 174, 210], "ζ = 1/2*": [37, 37, 62, 65, 65, 76, 78, 80, 80, 80, 81, 86, 86, 94, 103, 107, 107, 112, 112, 115, 116, 120, 120, 122, 122, 125, 136, 136, 143, 143, 143, 147, 152, 153, 154, 154, 160, 164, 168, 168, 176, 198], "ζ = 1": [54, 54, 64, 64, 64, 64, 66, 66, 72, 72, 83, 83, 108, 108, 110, 110, 111, 111, 114, 114, 116, 116, 128, 128, 131, 131, 133, 133, 138, 138, 144, 144, 146, 146, 151, 151, 162, 162, 171, 171, 175, 175]}}, "density_of_states": {"bin_width_cm-1": 20, "percent_of_modes": [0, 1, 5, 14, 14, 18, 17, 17, 11, 3, 0]}, "mean_frequency_cm-1": 116, "mean_frequency_by_element_cm-1": {"Ba": 102, "La": 101, "Se": 128}, "debye_temperature_of_the_mean_frequency_K": 223, "widest_gap_cm-1": 0, "zero_point_energy_meV_per_atom": 21.7, "vibrational_free_energy_meV_per_atom": {"50 K": 21, "100 K": 15, "200 K": -11, "298 K": -48, "600 K": -207, "1000 K": -478}, "vibrational_entropy_J_per_K_mol_atoms": {"50 K": 5.6, "100 K": 16.5, "200 K": 31.7, "298 K": 41.2, "600 K": 58.4, "1000 K": 71.1}, "isochoric_heat_capacity_J_per_K_mol_atoms": {"50 K": 11.2, "100 K": 19.6, "200 K": 23.4, "298 K": 24.2, "600 K": 24.8, "1000 K": 24.9}, "isochoric_specific_heat_at_298_K_J_per_g_K": 0.232, "mean_on_site_force_constant_N_per_m": {"Ba": 94, "La": 94, "Se": 82}, "rms_displacement_along_one_axis_at_298_K_Å": {"Ba": 0.091, "La": 0.092, "Se": 0.095}, "rms_displacement_along_one_axis_at_0_K_Å": {"Ba": 0.037, "La": 0.037, "Se": 0.043}, "rms_displacement_by_axis_at_298_K_Å": {"Ba": {"c": 0.092, "perpendicular to c": 0.091}, "La": {"c": 0.086, "perpendicular to c": 0.095}, "Se": {"c": 0.093, "perpendicular to c": 0.096}}}, "ground_state": {"method": "r²SCAN+rVV10", "program": "dft", "energy_above_hull_meV_per_atom": 0, "magnetic_order": "none"}, "notes_on_the_results": {"notes": ["The zone's boundary is listed only where a wave doubles the cell. The softest mode there has 48% of its kinetic energy on La and 43% on Se, and moves the atoms mostly perpendicular to c. La moves furthest.", "The spectrum has no gap wider than 6 cm⁻¹."]}, "run_times": {"this_property": ["r²SCAN+rVV10 single point (14 atoms, 4×4×4 k-mesh): 30 s on 4 vCPUs (AMD EPYC).", "r²SCAN+rVV10 single point, 50 runs: from 14 s (14 atoms, 4×4×4 k-mesh) to 46 s (28 atoms, 32 k-points) on 16 vCPUs, summing to 26 min.", "r²SCAN DFPT permittivity and Born charges with their ground state (14 atoms, 32 k-points, further k-points of its own for the field's response): 33 s on 16 vCPUs (AMD EPYC).", "phonopy, phonon spectrum and thermal properties from given force constants (14 atoms): 2 s on 4 vCPUs (AMD EPYC).", "phonopy, phonon density of states from given force constants (14 atoms): 2 s on 4 vCPUs (AMD EPYC).", "phonopy, phonon dispersion from given force constants (14 atoms): 2 s on 4 vCPUs (AMD EPYC).", "Together these used 7.1 vCPU-hours."]}}